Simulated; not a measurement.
{"formula": "CsCeVS4", "space_group": "P2_1/m", "property": "refractive index and optical absorption", "method": {"name": "r²SCAN+rVV10 by independent particles, moved to HSE06's gap, without excitons, local fields, phonons or spin–orbit coupling", "program": "dft"}, "notes": ["HSE06 can open a false gap in a magnetic chalcogenide, pnictide or intermetallic compound of V, Cr, Fe, Co or Ni that is really a metal, or make a real gap far too wide: in one of our tests three times the measured one.", "Coordinates of k are in the reciprocal axes of the conventional cell.", "The remaining notes are on the crystal's structure and ground state.", "r²SCAN leaves the 4f electron of trivalent Ce at the Fermi level, which can make an insulator a metal. A partly filled 4f shell has several states in r²SCAN, and a calculation can end in one that is up to 0.1 eV per atom above the lowest.", "Beside the open 4f shell of trivalent Ce, Eu or Yb, the gap in r²SCAN+rVV10 usually opens at the 4f levels, and was 4 to 8 times too narrow in our tests on five oxides.", "r²SCAN+rVV10 can choose the wrong magnetic order, or give one to a crystal that really has none."], "caution": "Some of these results are doubtful; see the notes after them.", "values": {"refractive_index_at_589_nm": null, "onset_of_direct_absorption_at_1_per_μm_eV": null}, "structure": {"cell": {"a": 6.664, "b": 6.672, "c": 9.361, "beta": 108.46}, "sites": [["Cs", "2e", 0.2399, 0.25, 0.442], ["Ce", "2e", 0.2732, 0.25, 0.9547], ["V", "2e", 0.7241, 0.25, 0.8348], ["S", "2e", 0.9095, 0.25, 0.681], ["S", "2e", 0.9152, 0.25, 0.0709], ["S", "4f", 0.4937, 0.5004, 0.7987]], "relaxed_in": "r²SCAN+rVV10", "starting_structure": "a calculated one from the Alexandria database"}, "ground_state": {"method": "r²SCAN+rVV10", "program": "dft", "energy_above_hull_meV_per_atom": 69, "magnetic_order": "ferromagnetic", "kind_of_order_is_decided_in_this_method": false}, "notes_on_the_results": {"notes": ["The unshifted direct gap is under 0.15 eV. The dipoles grow as one over that gap, and a shift doesn't shrink them, so the absorption near the edge can be far too high. So none of the figures in these notes is given as a value.", "Optical spectrum by independent particles, in the DFT code with r²SCAN+rVV10, without excitons, local fields, phonons or spin–orbit coupling. Every transition is moved up by 1.62 eV, which makes the least direct gap 1.77 eV, as in HSE06. The band gap in HSE06 is 1.62 eV, and without phonons nothing is absorbed between the two.", "The transition across r²SCAN+rVV10's least direct gap, at the zone-boundary point k = (0.5, 0, −0.5), is weak: its Kane energy 2|p|²/m is 0.17 eV, as a mean over polarisations. That is summed over the 2 transitions within about 0.03 eV of the lowest. The first one at that point whose mean Kane energy is 1 eV or more lies 2.85 eV higher. But absorption is strong just above that gap, from transitions at other k-points, so this one doesn't describe the edge, which is given no Kane energy.", "Averaged over polarisations, absorption reaches 1 per μm (10⁴ cm⁻¹) at 1.77 eV, which is 0.15 eV above the band gap of 1.62 eV, and 10 per μm at 1.77 eV. At 589 nm (2.10 eV) it is 33 per μm.", "Some polarisation reaches 1 per μm at 1.77 eV, and at 1.86 eV all of them do, a spread of 0.09 eV. The first polarisation lies along a and the last perpendicular to the ab plane, 90° apart.", "Up to 9 eV, the mean ε₂, smoothed by 0.1 eV, has peaks of 11 at 1.9 eV, 1.9 at 2.7 eV and 6.3 at 5.2 eV.", "With the ions held, the mean permittivity is 6.42 in the static limit, for a long-wave index of 2.53 and a birefringence of 0.805. At 589 nm the mean refractive index is 1.61 (1.78 along a, 2.17 along b and 2.44 perpendicular to the ab plane), with a birefringence of 0.663. That photon's energy lies above the direct gap, so the index there is the real part of a complex one, and can change fast with the wavelength. The mean index doesn't rise from 656 nm to 486, where it is 2.95 and 2.12, so it has no Abbe number.", "Sunlight (AM1.5G) offers 24.8 mA/cm² above the band gap of 1.62 eV, of which a film 500 nm thick on a mirror, with no reflection at its front, absorbs 20.5 by direct transitions. With only the radiative loss of a perfect absorber with that gap, the film's efficiency would be 24.9%.", "The shift exceeds the gap that it corrects, so the strength of the absorption near the edge is uncertain. In a magnet one shift for all transitions is crude, and those within an ion's own shell, which colour many such crystals, are missing. r²SCAN+rVV10 misplaces the f levels of Ce, so the transitions from or to them are unreliable.", "The remaining notes are on the crystal's structure and ground state.", "The magnetic order is undecided, since the lowest states are too close to rank with confidence."], "on_the_method": {"known_error": "Our tests don't cover a spectrum that fails its checks."}}, "run_times": {"this_property": ["HSE06 single point with band energies (14 atoms, 24 k-points, bands at 8 k-points, spin-polarised): 33 min on 16 vCPUs (Intel Xeon).", "r²SCAN+rVV10 single point with independent-particle optics, 2 runs (14 atoms, 120 k-points, spin-polarised): 1.9 min (1 k-point for the optics, 53 empty bands) and 17 min (105 empty bands, k·p interpolation between the k-points) on 16 vCPUs (Intel Xeon).", "Together these used 14 vCPU-hours."]}}